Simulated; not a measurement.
{"formula": "GaSe", "space_group": "P6_3mc", "property": "barrier to an ion's migration", "of": {"ion": "Se", "charge": -2, "mechanism": "vacancy", "path": "the easiest"}, "method": {"name": "r²SCAN+rVV10 in a supercell, on paths from nudged elastic bands in the learned potential PET-OMat", "program": "The DFT code, with UPET 0.3.1 and ASE 3.30 for the paths", "known_error": "For doubly charged ions in crystals without moments we have compared only four barriers with measurements, which plain r²SCAN missed by 0.1 to 0.3 eV, three of them too low."}, "notes": ["Within one search, any second potential only recalculates the energies, with no atom moved, and its figures aren't given here.", "The remaining notes are on the crystal's structure and ground state.", "The gap in r²SCAN+rVV10 is typically 20 to 30% too narrow, by our tests."], "caution": "Some of these results are doubtful; see the notes after them.", "values": {"barrier_eV": null}, "structure": {"cell": {"a": 3.755, "c": 32.175}, "sites": [["Ga", "2a", 0, 0, 0], ["Ga", "2a", 0, 0, 0.0756], ["Ga", "2b", "1/3", "2/3", 0.2496], ["Ga", "2b", "1/3", "2/3", 0.3252], ["Se", "2a", 0, 0, 0.2137], ["Se", "2a", 0, 0, 0.3612], ["Se", "2b", "1/3", "2/3", 0.464], ["Se", "2b", "1/3", "2/3", 0.6116]], "relaxed_in": "r²SCAN+rVV10", "starting_structure": "a measured one from the Crystallography Open Database"}, "ground_state": {"method": "r²SCAN+rVV10", "program": "dft", "energy_above_hull_meV_per_atom": 0, "magnetic_order": "none"}, "notes_on_the_results": {"notes": ["No barrier is given, since with the charge of Se as a simple ion, the vacancy's supercell has an empty level that is no higher than the top of the crystal's valence band, so the vacancy wouldn't keep that charge in r²SCAN+rVV10.", "The search ran in the learned potential PET-OMat, in a supercell of 64 atoms that repeats every 7.5 Å, with the crystal's lattice held. The vacancy is made by removing Se²⁻, against a uniform background charge.", "As the potential relaxes it in this supercell, without DFT, the vacancy is lowest at Se1. It is as low at Se4, 0.01 eV higher at Se3 and 0.02 eV higher at Se2. In r²SCAN+rVV10, Se1 is the lowest, and Se2 is 0.01 eV higher, Se3 is 0.03 eV higher and Se4 is 0.04 eV higher.", "Energies are counted from the vacancy's lowest form, and the potential's values, in the same supercell, are in brackets. Those values and all of the potential's other figures below come from structures that the potential relaxed and DFT didn't. The vacancy's hop calculated in r²SCAN+rVV10 is one from Se1 to Se1, of 3.75 Å along a, with its saddle at 0.89 eV (0.57).", "The potential's own energies, on structures that it relaxed and DFT didn't, give 0.57 eV in this supercell. Taken as they stand, DFT's give a path in the ab plane at 0.89 eV. That figure fails a check, so it may be far off, and doesn't count as a value."]}, "run_times": {"this_property": ["The learned potential PET-MAD, relaxations and nudged elastic bands for a vacancy's hops, then single points of the smaller cell in PET-OMat (63 atoms, at least 7 paths, minima and saddles relaxed again with 255 atoms): 1.7 h on 16 vCPUs (AMD EPYC).", "The learned potential PET-OMat, relaxations and nudged elastic bands for a vacancy's hops, then single points of the smaller cell in PET-MAD (63 atoms, at least 7 paths, minima and saddles relaxed again with 255 atoms): 95 min on 16 vCPUs (AMD EPYC).", "The learned potential PET-OMat, finite-difference Hessian to precondition DFT's steps, 5 runs (63 atoms): 27 to 29 s each on 4 vCPUs (Intel Xeon), summing to 2.3 min.", "r²SCAN+rVV10 single point, 22 runs (63 atoms, 1 k-point, charged cell): 31 to 40 s each on 4 vCPUs (AMD EPYC), summing to 13 min.", "Together these used 54 vCPU-hours."]}}